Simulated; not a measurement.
{"formula": "KMn(CO3)F", "space_group": "P-6c2", "property": "piezoelectric response", "method": {"name": "r²SCAN+U (U = 1.7 eV on Mn), from the Berry phases and stresses of strained cells, the Born charges and the vibrations at Γ, at 0 K, with those charges from Berry phases, and with the electronic permittivity in HSE06, in its magnetic order and averaged over that order's domains", "program": "dft", "known_error": "In our tests of r²SCAN on three crystals like wurtzite, d₃₃ was 2 to 20% from the measured one, and a soft crystal's coefficients, or those whose electrons' and atoms' parts largely cancel, can be much further off; none of those tests was on a magnet."}, "notes": ["Perturbation theory here doesn't take r²SCAN with spin, so the electronic permittivity, on which k² and g rest in part, is HSE06's. In our tests HSE06's electronic permittivity was 5% below the measured one in MnO, and 7 to 25% below PBEsol+U's in four oxides.", "The coefficients are the independent ones of one structural domain, in Voigt's notation, with x along a and y in the plane of a and b. e is for a held strain, and d for a free crystal. Both change sign in the inverted crystal.", "The remaining notes are on the crystal's structure and ground state.", "In our tests on oxides of divalent Mn or Ni, the gap in r²SCAN with a U was mostly too narrow, by up to 1.8 eV.", "r²SCAN+U can choose the wrong magnetic order, or give one to a crystal that really has none."], "structure": {"cell": {"a": 5.118, "c": 8.456}, "sites": [["K", "2a", 0, 0, 0], ["Mn", "2d", "1/3", "2/3", 0.25], ["C", "2f", "2/3", "1/3", 0.25], ["O", "6k", 0.3949, 0.1094, 0.25], ["F", "2c", "1/3", "2/3", 0]], "relaxed_in": "r²SCAN+U (U = 1.7 eV on Mn)", "starting_structure": "a calculated one from the Open Quantum Materials Database"}, "values": {"largest_longitudinal_e_C_per_m2": 0.15, "largest_longitudinal_d_pC_per_N": 3.8, "largest_shear_d_pC_per_N": 7.7, "size_of_hydrostatic_d_pC_per_N": 0.0, "largest_longitudinal_g_mV_m_per_N": 58.9, "largest_thickness_coupling_k2_percent": 0.5, "largest_shear_thickness_coupling_k2_percent": 1.8, "largest_clamped_film_e31f_C_per_m2": 0.23, "largest_harvesting_figure_GPa": 0.82, "e_C_per_m2": {"e22": -0.15}, "d_pC_per_N": {"d22": -3.8}, "elastic_constants_GPa": {"C11": 79.0, "C12": 39.1, "C13": 32.4, "C33": 105, "C44": 16.4}}, "ground_state": {"method": "r²SCAN+U", "program": "dft", "energy_above_hull_meV_per_atom": 0, "magnetic_order": "antiferromagnetic"}, "notes_on_the_results": {"notes": ["The longitudinal e is largest in size along the lattice's [1 −1 0], at −0.15 C/m². Of that, −0.22 comes from the electrons with the atoms held, and +0.07 from the atoms' shifts, to which the vibration at 262 cm⁻¹ (48% Mn and 42% O, by kinetic energy) gives +0.33.", "A plate's most nearly longitudinal thickness vibration has a coupling k² of up to 0.5%, with the plate's normal along the lattice's [1 −1 0]. Along it, the static permittivity with the cell held is 7.2, and the stiffness against stretching is 79 GPa. A shear thickness vibration's k² is up to 1.8%, with the normal along a. Its motion is along (x, y, z) = (0.00, 1.00, 0.00), with an e of 0.15 C/m² in size and a stiffness at zero field of 20.0 GPa. The static permittivity along that normal is 7.2.", "In a film that its substrate holds in the plane, the transverse coefficient e₃₁,f, which is the charge on its faces for a stretch in the plane, is up to 0.23 C/m² in size, with the film's normal along the lattice's [1 −1 0]. With that normal, e₃₁,f is +0.23 C/m² for a stretch along (x, y, z) = (0.50, 0.87, 0.00), against +0.06 for one across that. Of the +0.23, +0.33 comes from the electrons with the atoms held, and −0.10 from the atoms' shifts, to which the vibration at 262 cm⁻¹ (48% Mn and 42% O, by kinetic energy) gives −0.50. The harvesting figure e₃₁,f²/ε is up to 0.82 GPa, with the normal along the lattice's [1 −1 0], where the film's relative permittivity is 7.2.", "In size, the largest longitudinal d is 3.8 pC/N, along the lattice's [1 −1 0]. The largest voltage coefficient g of a plate with electrodes on its faces, which is d over the free crystal's permittivity, both along its normal, is 58.9 mV m/N, along the lattice's [1 −1 0]. The largest shear coefficient of any cut is 7.7 pC/N in size, with the field along a, and the shear in a plane that contains the field. The crystal isn't polar, so an equal pressure on all sides gives no polarisation.", "For comparison, the crystal was relaxed again and calculated wholly in PBEsol, with a U of 3.9 eV on Mn. Its volume there is the same. Its gap on the k-mesh is then 4.03 eV. That gives a largest longitudinal e of 0.20 C/m² and d of 5.3 pC/N. That relaxation, and any run in PBEsol with phonons or Berry phases, count in this record's times, but not in its values."]}, "run_times": {"this_property": ["r²SCAN+U finite-difference Γ-point phonons with their ground state (28 atoms, 24 k-points, spin-polarised): 8.0 min on 16 vCPUs (Intel Xeon).", "r²SCAN+U single point with Berry-phase polarisation, 34 runs (28 atoms, 45 k-points, spin-polarised): 8 to 79 s each on 16 vCPUs, summing to 15 min.", "HSE06 single point (28 atoms, 12 k-points, spin-polarised): 22 s on 16 vCPUs (AMD EPYC).", "HSE06 DFPT permittivity and Born charges with their ground state (28 atoms, 12 k-points, further k-points of its own for the field's response, spin-polarised): 3.8 min on 32 vCPUs (Intel Xeon).", "PBEsol+U single point (28 atoms, 24 k-points, spin-polarised): 20 s on 4 vCPUs (AMD EPYC).", "PBEsol+U single point (28 atoms, 90 k-points, spin-polarised): 17 s on 16 vCPUs (AMD EPYC).", "PBEsol+U relaxation (28 atoms, 24 k-points, spin-polarised, 5 steps): 13 s on 16 vCPUs (AMD EPYC).", "PBEsol+U single point with band energies, 2 runs (28 atoms, 90 k-points, spin-polarised): 20 s (bands at 15 k-points) and 36 s (bands at 55 k-points) on 16 vCPUs (AMD EPYC).", "PBEsol+U DFPT Γ-point phonons, permittivity and Born charges with their ground state (28 atoms, 24 k-points, further k-points of its own for the field's response, spin-polarised): 2.4 min on 16 vCPUs (Intel Xeon).", "PBEsol+U single point with Berry-phase polarisation (28 atoms, 45 k-points, spin-polarised): 14 s on 4 vCPUs (AMD EPYC).", "PBEsol+U single point with Berry-phase polarisation, 6 runs (28 atoms, 45 k-points, spin-polarised): 6 to 13 s each on 16 vCPUs, summing to 61 s.", "Together these used 9.5 vCPU-hours."]}}